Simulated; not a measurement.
{"material": "Cl in Ag", "family": "solutes and stacking faults in silver and gold", "design": {"metal": "Ag", "solute": "Cl"}, "subject": "A solute's effect on the intrinsic stacking fault of an fcc metal", "method": "The DFT code: r²SCAN with PAW at 420 eV and Gaussian smearing of 0.2 eV, extrapolated to none. Periodic stacks of six close-packed layers of four atoms, with and without an intrinsic fault, have their atoms relaxed in a fixed cell, on a mesh of 15×15×5 k-points, or 17×17×6 in Cu. A solute's volume comes from the stress in a cube of 108 atoms, which the learned potential PET-OMat relaxes first. It has 6×6×6 k-points, or 3×3×3 where a solute off centre leaves too little symmetry, which moved three solutes' volumes by 0.3 to 0.8 Å³. Solutes from Ti to Co, Nb to Ru and Ta to Os are given a starting spin. If PET-OMat finds that a rattle lowers any stack with the solute, all four start from its rattled minima. Those stacks, and the ones with spin in Ag or Au, have 11×11×4 k-points, or 13×13×5 in Cu.", "check_against_measurements": {"summary": "Six pure metals' faults were compared with the medians of electron microscopy's values (among them Cockayne 1971, Stobbs 1971, Jenkins 1972, Carter 1977, Mills 1989 and Balk 2001), and the ratio between two of them was about 30% off. Five solutes' slopes were 1.6 mJ/m² off for each at.%, against 2.7 for predicting no change: Sn in Ag (Ruff 1967), and in Cu, where ours were all steeper, Al (Carter 1977 and others), Mn (Phil. Mag. A 56, 161, 1987), Zn (Howie 1961) and Ge (J. Phys. Soc. Japan 18 Suppl. II, 118, 1963), the last two being single alloys of 8 to 10 at.% that we set against other studies' pure Cu. A sixth, Mg in Al (Kritzinger 1967), whose measured change is within its own error, was missed by 36. Those slopes took the pure metal as the zero. After tests in thicker stacks the third layer replaced it, and the same five are then 0.95 mJ/m² off, which is no fresh test. Differences between solutes were tested only within Cu, while nothing checks a solute in Au or the added volume.", "properties": {"slope of the stacking-fault energy": {"bar": "missed, with an error of 1.6 mJ/m² on five solutes in Cu and Ag, which is just at the bar and beats the 2.7 of predicting no change, though counting an imprecise measurement in Al would make both about 15, and the slope's zero has since been changed", "least_change_taken_as_resolved": "2.4 mJ/m² per at.%"}}}, "limits": "All is at 0 K. The solute takes the place of a metal atom and lies at random, so it doesn't gather at the fault, and whether it would dissolve or precipitate isn't tested. Each solute has six images of itself two bond lengths away in its layer, with their spins parallel. The third layer is the slope's zero, which leaves out whatever the solute does from afar, as by swelling the lattice. For six solutes in Cu, five of them picked since their third layer lay far from the pure metal's value, stacks of twelve layers gave slopes within 1.0 mJ/m² of these with their own farthest layer as the zero, and within 2.6 with the pure metal as the zero. All four slopes that were checked in Cu were 0.4 to 1.2 mJ/m² too negative, so the sign of a slope smaller than that is unsure. A solute with spin starts from one state in each cell, and no lower one is sought. In the DFT code, another start lowered the unrelaxed stack with the solute beside the fault by 0.04 to 0.06 eV for Ti in Ag, by 0.02 for V in Au, and by under 0.01 for six other pairs. There 0.01 eV is 0.4 mJ/m² in the slope, so the sign of Ti's in Ag is unsure.", "values": [{"property": "volume that one dissolved atom adds", "value": 6.503, "unit": "Å³"}, {"property": "stacking-fault energy of the pure metal", "value": 18.212, "unit": "mJ/m²"}, {"property": "slope of the stacking-fault energy", "value": -2.168, "unit": "mJ/m² per at.%"}], "report": "Ag is fcc here, with a = 4.105 Å and a bulk modulus of 102 GPa.\nIn the grain, Cl (in place of one Ag, 12 neighbours at 2.96 Å and the next at 4.11) changes the volume by +6.50 Å³, or +38% of one Ag atom's. The learned potential PET-OMat relaxed that cell, and r²SCAN's forces on it were too small to ask for a further step.\nAt 0 K, the intrinsic stacking fault of pure Ag costs 18.2 mJ/m². With Cl as a quarter of the first, second or third layer from the fault, it costs -5.2, 5.9 or 13.9. In so thin a stack the solute's images can shift all three alike, so the third is taken as the zero. A random solution has the first two's differences from it on both sides of the fault, so each at.% changes the fault's energy by -2.17 mJ/m².", "cells": [{"cell": "clean grain", "dft_version": "0.2.0", "k_mesh": [6, 6, 6], "energy_eV": -821225.5032094361, "stress_GPa": [[0.0319, -0.0, 0.0], [-0.0, 0.0319, -0.0], [0.0, -0.0, 0.0319]], "total_site_moment_bohr_magnetons": 0.0, "start_made_by": "the ideal lattice", "start_angstrom": {"symbols": ["Ag", "Ag", "Ag", "Ag", "Ag", "Ag", "Ag", "Ag", "Ag", "Ag", "Ag", "Ag", "Ag", "Ag", "Ag", "Ag", "Ag", "Ag", "Ag", "Ag", "Ag", "Ag", "Ag", "Ag", "Ag", "Ag", "Ag", "Ag", "Ag", "Ag", "Ag", "Ag", "Ag", "Ag", "Ag", "Ag", "Ag", "Ag", "Ag", "Ag", "Ag", "Ag", "Ag", "Ag", "Ag", "Ag", "Ag", "Ag", "Ag", "Ag", "Ag", "Ag", "Ag", "Ag", "Ag", "Ag", "Ag", "Ag", "Ag", "Ag", "Ag", "Ag", "Ag", "Ag", "Ag", "Ag", "Ag", "Ag", "Ag", "Ag", "Ag", "Ag", "Ag", "Ag", "Ag", "Ag", "Ag", "Ag", "Ag", "Ag", "Ag", "Ag", "Ag", "Ag", "Ag", "Ag", "Ag", "Ag", "Ag", "Ag", "Ag", "Ag", "Ag", "Ag", "Ag", "Ag", "Ag", "Ag", "Ag", "Ag", "Ag", "Ag", "Ag", "Ag", "Ag", "Ag", "Ag", "Ag"], "cell": [[12.3144, 0.0, 0.0], [0.0, 12.3144, 0.0], [0.0, 0.0, 12.3144]], "positions": [[0.0, 0.0, 0.0], [0.0, 2.0524, 2.0524], [2.0524, 0.0, 2.0524], [2.0524, 2.0524, 0.0], [0.0, 0.0, 4.1048], [0.0, 2.0524, 6.1572], [2.0524, 0.0, 6.1572], [2.0524, 2.0524, 4.1048], [0.0, 0.0, 8.2096], [0.0, 2.0524, 10.262], [2.0524, 0.0, 10.262], [2.0524, 2.0524, 8.2096], [0.0, 4.1048, 0.0], [0.0, 6.1572, 2.0524], [2.0524, 4.1048, 2.0524], [2.0524, 6.1572, 0.0], [0.0, 4.1048, 4.1048], [0.0, 6.1572, 6.1572], [2.0524, 4.1048, 6.1572], [2.0524, 6.1572, 4.1048], [0.0, 4.1048, 8.2096], [0.0, 6.1572, 10.262], [2.0524, 4.1048, 10.262], [2.0524, 6.1572, 8.2096], [0.0, 8.2096, 0.0], [0.0, 10.262, 2.0524], [2.0524, 8.2096, 2.0524], [2.0524, 10.262, 0.0], [0.0, 8.2096, 4.1048], [0.0, 10.262, 6.1572], [2.0524, 8.2096, 6.1572], [2.0524, 10.262, 4.1048], [0.0, 8.2096, 8.2096], [0.0, 10.262, 10.262], [2.0524, 8.2096, 10.262], [2.0524, 10.262, 8.2096], [4.1048, 0.0, 0.0], [4.1048, 2.0524, 2.0524], [6.1572, 0.0, 2.0524], [6.1572, 2.0524, 0.0], [4.1048, 0.0, 4.1048], [4.1048, 2.0524, 6.1572], [6.1572, 0.0, 6.1572], [6.1572, 2.0524, 4.1048], [4.1048, 0.0, 8.2096], [4.1048, 2.0524, 10.262], [6.1572, 0.0, 10.262], [6.1572, 2.0524, 8.2096], [4.1048, 4.1048, 0.0], [4.1048, 6.1572, 2.0524], [6.1572, 4.1048, 2.0524], [6.1572, 6.1572, 0.0], [4.1048, 4.1048, 4.1048], [4.1048, 6.1572, 6.1572], [6.1572, 4.1048, 6.1572], [6.1572, 6.1572, 4.1048], [4.1048, 4.1048, 8.2096], [4.1048, 6.1572, 10.262], [6.1572, 4.1048, 10.262], [6.1572, 6.1572, 8.2096], [4.1048, 8.2096, 0.0], [4.1048, 10.262, 2.0524], [6.1572, 8.2096, 2.0524], [6.1572, 10.262, 0.0], [4.1048, 8.2096, 4.1048], [4.1048, 10.262, 6.1572], [6.1572, 8.2096, 6.1572], [6.1572, 10.262, 4.1048], [4.1048, 8.2096, 8.2096], [4.1048, 10.262, 10.262], [6.1572, 8.2096, 10.262], [6.1572, 10.262, 8.2096], [8.2096, 0.0, 0.0], [8.2096, 2.0524, 2.0524], [10.262, 0.0, 2.0524], [10.262, 2.0524, 0.0], [8.2096, 0.0, 4.1048], [8.2096, 2.0524, 6.1572], [10.262, 0.0, 6.1572], [10.262, 2.0524, 4.1048], [8.2096, 0.0, 8.2096], [8.2096, 2.0524, 10.262], [10.262, 0.0, 10.262], [10.262, 2.0524, 8.2096], [8.2096, 4.1048, 0.0], [8.2096, 6.1572, 2.0524], [10.262, 4.1048, 2.0524], [10.262, 6.1572, 0.0], [8.2096, 4.1048, 4.1048], [8.2096, 6.1572, 6.1572], [10.262, 4.1048, 6.1572], [10.262, 6.1572, 4.1048], [8.2096, 4.1048, 8.2096], [8.2096, 6.1572, 10.262], [10.262, 4.1048, 10.262], [10.262, 6.1572, 8.2096], [8.2096, 8.2096, 0.0], [8.2096, 10.262, 2.0524], [10.262, 8.2096, 2.0524], [10.262, 10.262, 0.0], [8.2096, 8.2096, 4.1048], [8.2096, 10.262, 6.1572], [10.262, 8.2096, 6.1572], [10.262, 10.262, 4.1048], [8.2096, 8.2096, 8.2096], [8.2096, 10.262, 10.262], [10.262, 8.2096, 10.262], [10.262, 10.262, 8.2096]]}, "relaxed_by_dft_angstrom": {"symbols": ["Ag", "Ag", "Ag", "Ag", "Ag", "Ag", "Ag", "Ag", "Ag", "Ag", "Ag", "Ag", "Ag", "Ag", "Ag", "Ag", "Ag", "Ag", "Ag", "Ag", "Ag", "Ag", "Ag", "Ag", "Ag", "Ag", "Ag", "Ag", "Ag", "Ag", "Ag", "Ag", "Ag", "Ag", "Ag", "Ag", "Ag", "Ag", "Ag", "Ag", "Ag", "Ag", "Ag", "Ag", "Ag", "Ag", "Ag", "Ag", "Ag", "Ag", "Ag", "Ag", "Ag", "Ag", "Ag", "Ag", "Ag", "Ag", "Ag", "Ag", "Ag", "Ag", "Ag", "Ag", "Ag", "Ag", "Ag", "Ag", "Ag", "Ag", "Ag", "Ag", "Ag", "Ag", "Ag", "Ag", "Ag", "Ag", "Ag", "Ag", "Ag", "Ag", "Ag", "Ag", "Ag", "Ag", "Ag", "Ag", "Ag", "Ag", "Ag", "Ag", "Ag", "Ag", "Ag", "Ag", "Ag", "Ag", "Ag", "Ag", "Ag", "Ag", "Ag", "Ag", "Ag", "Ag", "Ag", "Ag"], "cell": [[12.3144, 0.0, 0.0], [0.0, 12.3144, 0.0], [0.0, 0.0, 12.3144]], "positions": [[0.0, 0.0, 0.0], [0.0, 2.0524, 2.0524], [2.0524, 0.0, 2.0524], [2.0524, 2.0524, 0.0], [0.0, 0.0, 4.1048], [0.0, 2.0524, 6.1572], [2.0524, 0.0, 6.1572], [2.0524, 2.0524, 4.1048], [0.0, 0.0, 8.2096], [0.0, 2.0524, 10.262], [2.0524, 0.0, 10.262], [2.0524, 2.0524, 8.2096], [0.0, 4.1048, 0.0], [0.0, 6.1572, 2.0524], [2.0524, 4.1048, 2.0524], [2.0524, 6.1572, 0.0], [0.0, 4.1048, 4.1048], [0.0, 6.1572, 6.1572], [2.0524, 4.1048, 6.1572], [2.0524, 6.1572, 4.1048], [0.0, 4.1048, 8.2096], [0.0, 6.1572, 10.262], [2.0524, 4.1048, 10.262], [2.0524, 6.1572, 8.2096], [0.0, 8.2096, 0.0], [0.0, 10.262, 2.0524], [2.0524, 8.2096, 2.0524], [2.0524, 10.262, 0.0], [0.0, 8.2096, 4.1048], [0.0, 10.262, 6.1572], [2.0524, 8.2096, 6.1572], [2.0524, 10.262, 4.1048], [0.0, 8.2096, 8.2096], [0.0, 10.262, 10.262], [2.0524, 8.2096, 10.262], [2.0524, 10.262, 8.2096], [4.1048, 0.0, 0.0], [4.1048, 2.0524, 2.0524], [6.1572, 0.0, 2.0524], [6.1572, 2.0524, 0.0], [4.1048, 0.0, 4.1048], [4.1048, 2.0524, 6.1572], [6.1572, 0.0, 6.1572], [6.1572, 2.0524, 4.1048], [4.1048, 0.0, 8.2096], [4.1048, 2.0524, 10.262], [6.1572, 0.0, 10.262], [6.1572, 2.0524, 8.2096], [4.1048, 4.1048, 0.0], [4.1048, 6.1572, 2.0524], [6.1572, 4.1048, 2.0524], [6.1572, 6.1572, 0.0], [4.1048, 4.1048, 4.1048], [4.1048, 6.1572, 6.1572], [6.1572, 4.1048, 6.1572], [6.1572, 6.1572, 4.1048], [4.1048, 4.1048, 8.2096], [4.1048, 6.1572, 10.262], [6.1572, 4.1048, 10.262], [6.1572, 6.1572, 8.2096], [4.1048, 8.2096, 0.0], [4.1048, 10.262, 2.0524], [6.1572, 8.2096, 2.0524], [6.1572, 10.262, 0.0], [4.1048, 8.2096, 4.1048], [4.1048, 10.262, 6.1572], [6.1572, 8.2096, 6.1572], [6.1572, 10.262, 4.1048], [4.1048, 8.2096, 8.2096], [4.1048, 10.262, 10.262], [6.1572, 8.2096, 10.262], [6.1572, 10.262, 8.2096], [8.2096, 0.0, 0.0], [8.2096, 2.0524, 2.0524], [10.262, 0.0, 2.0524], [10.262, 2.0524, 0.0], [8.2096, 0.0, 4.1048], [8.2096, 2.0524, 6.1572], [10.262, 0.0, 6.1572], [10.262, 2.0524, 4.1048], [8.2096, 0.0, 8.2096], [8.2096, 2.0524, 10.262], [10.262, 0.0, 10.262], [10.262, 2.0524, 8.2096], [8.2096, 4.1048, 0.0], [8.2096, 6.1572, 2.0524], [10.262, 4.1048, 2.0524], [10.262, 6.1572, 0.0], [8.2096, 4.1048, 4.1048], [8.2096, 6.1572, 6.1572], [10.262, 4.1048, 6.1572], [10.262, 6.1572, 4.1048], [8.2096, 4.1048, 8.2096], [8.2096, 6.1572, 10.262], [10.262, 4.1048, 10.262], [10.262, 6.1572, 8.2096], [8.2096, 8.2096, 0.0], [8.2096, 10.262, 2.0524], [10.262, 8.2096, 2.0524], [10.262, 10.262, 0.0], [8.2096, 8.2096, 4.1048], [8.2096, 10.262, 6.1572], [10.262, 8.2096, 6.1572], [10.262, 10.262, 4.1048], [8.2096, 8.2096, 8.2096], [8.2096, 10.262, 10.262], [10.262, 8.2096, 10.262], [10.262, 10.262, 8.2096]]}}, {"cell": "grain with one Cl", "site": "in place of one Ag, 12 neighbours at 2.96 Å and the next at 4.11", "energy_from_the_grain_eV": 0.0, "k_mesh": [6, 6, 6], "energy_eV": -814705.0937155694, "stress_GPa": [[-0.324, 0.0, 0.0], [0.0, -0.324, 0.0], [0.0, 0.0, -0.324]], "total_site_moment_bohr_magnetons": 0.0, "start_made_by": "relaxation in the learned potential PET-OMat", "start_angstrom": {"symbols": ["Cl", "Ag", "Ag", "Ag", "Ag", "Ag", "Ag", "Ag", "Ag", "Ag", "Ag", "Ag", "Ag", "Ag", "Ag", "Ag", "Ag", "Ag", "Ag", "Ag", "Ag", "Ag", "Ag", "Ag", "Ag", "Ag", "Ag", "Ag", "Ag", "Ag", "Ag", "Ag", "Ag", "Ag", "Ag", "Ag", "Ag", "Ag", "Ag", "Ag", "Ag", "Ag", "Ag", "Ag", "Ag", "Ag", "Ag", "Ag", "Ag", "Ag", "Ag", "Ag", "Ag", "Ag", "Ag", "Ag", "Ag", "Ag", "Ag", "Ag", "Ag", "Ag", "Ag", "Ag", "Ag", "Ag", "Ag", "Ag", "Ag", "Ag", "Ag", "Ag", "Ag", "Ag", "Ag", "Ag", "Ag", "Ag", "Ag", "Ag", "Ag", "Ag", "Ag", "Ag", "Ag", "Ag", "Ag", "Ag", "Ag", "Ag", "Ag", "Ag", "Ag", "Ag", "Ag", "Ag", "Ag", "Ag", "Ag", "Ag", "Ag", "Ag", "Ag", "Ag", "Ag", "Ag", "Ag", "Ag"], "cell": [[12.3144, 0.0, 0.0], [0.0, 12.3144, 0.0], [0.0, 0.0, 12.3144]], "positions": [[0.001141, 0.002503, 0.005775], [0.001141, 2.092932, 2.096204], [2.09157, 0.002503, 2.096204], [2.09157, 2.092932, 0.005775], [0.001141, 0.002503, 4.115753], [0.001141, 2.057249, 6.162975], [2.055887, 0.002503, 6.162975], [2.056336, 2.057698, 4.11525], [0.001141, 0.002503, 8.210197], [0.001141, 2.092932, 10.229746], [2.09157, 0.002503, 10.229746], [2.056336, 2.057698, 8.210701], [0.001141, 4.112481, 0.005775], [0.001141, 6.159703, 2.060521], [2.056336, 4.111978, 2.060969], [2.055887, 6.159703, 0.005775], [0.001141, 4.120238, 4.12351], [0.001141, 6.159703, 6.162975], [2.057204, 4.107899, 6.162975], [2.057204, 6.159703, 4.111171], [0.001141, 4.120238, 8.20244], [0.001141, 6.159703, 10.265429], [2.056336, 4.111978, 10.264981], [2.057204, 6.159703, 8.21478], [0.001141, 8.206925, 0.005775], [0.001141, 10.226474, 2.096204], [2.056336, 8.207429, 2.060969], [2.09157, 10.226474, 0.005775], [0.001141, 8.199168, 4.12351], [0.001141, 10.262157, 6.162975], [2.057204, 8.211508, 6.162975], [2.056336, 10.261709, 4.11525], [0.001141, 8.199168, 8.20244], [0.001141, 10.226474, 10.229746], [2.056336, 8.207429, 10.264981], [2.056336, 10.261709, 8.210701], [4.111119, 0.002503, 0.005775], [4.110616, 2.057698, 2.060969], [6.158341, 0.002503, 2.060521], [6.158341, 2.057249, 0.005775], [4.118876, 0.002503, 4.12351], [4.106537, 2.058566, 6.162975], [6.158341, 0.002503, 6.162975], [6.158341, 2.058566, 4.111171], [4.118876, 0.002503, 8.20244], [4.110616, 2.057698, 10.264981], [6.158341, 0.002503, 10.265429], [6.158341, 2.058566, 8.21478], [4.118876, 4.120238, 0.005775], [4.106537, 6.159703, 2.061837], [6.158341, 4.107899, 2.061837], [6.158341, 6.159703, 0.005775], [4.106819, 4.108181, 4.111453], [4.10745, 6.159703, 6.162975], [6.158341, 4.108812, 6.162975], [6.158341, 6.159703, 4.112083], [4.106819, 4.108181, 8.214497], [4.106537, 6.159703, 10.264113], [6.158341, 4.107899, 10.264113], [6.158341, 6.159703, 8.213867], [4.118876, 8.199168, 0.005775], [4.110616, 10.261709, 2.060969], [6.158341, 8.211508, 2.061837], [6.158341, 10.262157, 0.005775], [4.106819, 8.211225, 4.111453], [4.106537, 10.260841, 6.162975], [6.158341, 8.210595, 6.162975], [6.158341, 10.260841, 4.111171], [4.106819, 8.211225, 8.214497], [4.110616, 10.261709, 10.264981], [6.158341, 8.211508, 10.264113], [6.158341, 10.260841, 8.21478], [8.205564, 0.002503, 0.005775], [8.206067, 2.057698, 2.060969], [10.225112, 0.002503, 2.096204], [10.225112, 2.092932, 0.005775], [8.197807, 0.002503, 4.12351], [8.210146, 2.058566, 6.162975], [10.260796, 0.002503, 6.162975], [10.260347, 2.057698, 4.11525], [8.197807, 0.002503, 8.20244], [8.206067, 2.057698, 10.264981], [10.225112, 0.002503, 10.229746], [10.260347, 2.057698, 8.210701], [8.197807, 4.120238, 0.005775], [8.210146, 6.159703, 2.061837], [10.260347, 4.111978, 2.060969], [10.260796, 6.159703, 0.005775], [8.209863, 4.108181, 4.111453], [8.209233, 6.159703, 6.162975], [10.259479, 4.107899, 6.162975], [10.259479, 6.159703, 4.111171], [8.209863, 4.108181, 8.214497], [8.210146, 6.159703, 10.264113], [10.260347, 4.111978, 10.264981], [10.259479, 6.159703, 8.21478], [8.197807, 8.199168, 0.005775], [8.206067, 10.261709, 2.060969], [10.260347, 8.207429, 2.060969], [10.225112, 10.226474, 0.005775], [8.209863, 8.211225, 4.111453], [8.210146, 10.260841, 6.162975], [10.259479, 8.211508, 6.162975], [10.260347, 10.261709, 4.11525], [8.209863, 8.211225, 8.214497], [8.206067, 10.261709, 10.264981], [10.260347, 8.207429, 10.264981], [10.260347, 10.261709, 8.210701]]}, "relaxed_by_dft_angstrom": {"symbols": ["Cl", "Ag", "Ag", "Ag", "Ag", "Ag", "Ag", "Ag", "Ag", "Ag", "Ag", "Ag", "Ag", "Ag", "Ag", "Ag", "Ag", "Ag", "Ag", "Ag", "Ag", "Ag", "Ag", "Ag", "Ag", "Ag", "Ag", "Ag", "Ag", "Ag", "Ag", "Ag", "Ag", "Ag", "Ag", "Ag", "Ag", "Ag", "Ag", "Ag", "Ag", "Ag", "Ag", "Ag", "Ag", "Ag", "Ag", "Ag", "Ag", "Ag", "Ag", "Ag", "Ag", "Ag", "Ag", "Ag", "Ag", "Ag", "Ag", "Ag", "Ag", "Ag", "Ag", "Ag", "Ag", "Ag", "Ag", "Ag", "Ag", "Ag", "Ag", "Ag", "Ag", "Ag", "Ag", "Ag", "Ag", "Ag", "Ag", "Ag", "Ag", "Ag", "Ag", "Ag", "Ag", "Ag", "Ag", "Ag", "Ag", "Ag", "Ag", "Ag", "Ag", "Ag", "Ag", "Ag", "Ag", "Ag", "Ag", "Ag", "Ag", "Ag", "Ag", "Ag", "Ag", "Ag", "Ag", "Ag"], "cell": [[12.3144, 0.0, 0.0], [0.0, 12.3144, 0.0], [0.0, 0.0, 12.3144]], "positions": [[0.001141, 0.002503, 0.005775], [0.001141, 2.092932, 2.096204], [2.09157, 0.002503, 2.096204], [2.09157, 2.092932, 0.005775], [0.001141, 0.002503, 4.115753], [0.001141, 2.057249, 6.162975], [2.055887, 0.002503, 6.162975], [2.056336, 2.057698, 4.11525], [0.001141, 0.002503, 8.210197], [0.001141, 2.092932, 10.229746], [2.09157, 0.002503, 10.229746], [2.056336, 2.057698, 8.210701], [0.001141, 4.112481, 0.005775], [0.001141, 6.159703, 2.060521], [2.056336, 4.111978, 2.060969], [2.055887, 6.159703, 0.005775], [0.001141, 4.120238, 4.12351], [0.001141, 6.159703, 6.162975], [2.057204, 4.107899, 6.162975], [2.057204, 6.159703, 4.111171], [0.001141, 4.120238, 8.20244], [0.001141, 6.159703, 10.265429], [2.056336, 4.111978, 10.264981], [2.057204, 6.159703, 8.21478], [0.001141, 8.206925, 0.005775], [0.001141, 10.226474, 2.096204], [2.056336, 8.207429, 2.060969], [2.09157, 10.226474, 0.005775], [0.001141, 8.199168, 4.12351], [0.001141, 10.262157, 6.162975], [2.057204, 8.211508, 6.162975], [2.056336, 10.261709, 4.11525], [0.001141, 8.199168, 8.20244], [0.001141, 10.226474, 10.229746], [2.056336, 8.207429, 10.264981], [2.056336, 10.261709, 8.210701], [4.111119, 0.002503, 0.005775], [4.110616, 2.057698, 2.060969], [6.158341, 0.002503, 2.060521], [6.158341, 2.057249, 0.005775], [4.118876, 0.002503, 4.12351], [4.106537, 2.058566, 6.162975], [6.158341, 0.002503, 6.162975], [6.158341, 2.058566, 4.111171], [4.118876, 0.002503, 8.20244], [4.110616, 2.057698, 10.264981], [6.158341, 0.002503, 10.265429], [6.158341, 2.058566, 8.21478], [4.118876, 4.120238, 0.005775], [4.106537, 6.159703, 2.061837], [6.158341, 4.107899, 2.061837], [6.158341, 6.159703, 0.005775], [4.106819, 4.108181, 4.111453], [4.10745, 6.159703, 6.162975], [6.158341, 4.108812, 6.162975], [6.158341, 6.159703, 4.112083], [4.106819, 4.108181, 8.214497], [4.106537, 6.159703, 10.264113], [6.158341, 4.107899, 10.264113], [6.158341, 6.159703, 8.213867], [4.118876, 8.199168, 0.005775], [4.110616, 10.261709, 2.060969], [6.158341, 8.211508, 2.061837], [6.158341, 10.262157, 0.005775], [4.106819, 8.211225, 4.111453], [4.106537, 10.260841, 6.162975], [6.158341, 8.210595, 6.162975], [6.158341, 10.260841, 4.111171], [4.106819, 8.211225, 8.214497], [4.110616, 10.261709, 10.264981], [6.158341, 8.211508, 10.264113], [6.158341, 10.260841, 8.21478], [8.205563, 0.002503, 0.005775], [8.206067, 2.057698, 2.060969], [10.225112, 0.002503, 2.096204], [10.225112, 2.092932, 0.005775], [8.197806, 0.002503, 4.12351], [8.210146, 2.058566, 6.162975], [10.260795, 0.002503, 6.162975], [10.260347, 2.057698, 4.11525], [8.197806, 0.002503, 8.20244], [8.206067, 2.057698, 10.264981], [10.225112, 0.002503, 10.229746], [10.260347, 2.057698, 8.210701], [8.197806, 4.120238, 0.005775], [8.210146, 6.159703, 2.061837], [10.260347, 4.111978, 2.060969], [10.260795, 6.159703, 0.005775], [8.209863, 4.108181, 4.111453], [8.209233, 6.159703, 6.162975], [10.259479, 4.107899, 6.162975], [10.259479, 6.159703, 4.111171], [8.209863, 4.108181, 8.214497], [8.210146, 6.159703, 10.264113], [10.260347, 4.111978, 10.264981], [10.259479, 6.159703, 8.21478], [8.197806, 8.199168, 0.005775], [8.206067, 10.261709, 2.060969], [10.260347, 8.207429, 2.060969], [10.225112, 10.226474, 0.005775], [8.209863, 8.211225, 4.111453], [8.210146, 10.260841, 6.162975], [10.259479, 8.211508, 6.162975], [10.260347, 10.261709, 4.11525], [8.209863, 8.211225, 8.214497], [8.206067, 10.261709, 10.264981], [10.260347, 8.207429, 10.264981], [10.260347, 10.261709, 8.210701]]}}, {"cell": "close-packed stack, pure, with no fault", "dft_version": "0.2.0", "k_mesh": [15, 15, 5], "energy_eV": -182494.56517566176, "stress_GPa": [[0.1023, 0.0, 0.0], [0.0, 0.1023, 0.0], [0.0, 0.0, -0.0302]], "total_site_moment_bohr_magnetons": 0.0, "start_made_by": "the ideal lattice", "start_angstrom": {"symbols": ["Ag", "Ag", "Ag", "Ag", "Ag", "Ag", "Ag", "Ag", "Ag", "Ag", "Ag", "Ag", "Ag", "Ag", "Ag", "Ag", "Ag", "Ag", "Ag", "Ag", "Ag", "Ag", "Ag", "Ag"], "cell": [[5.805347, -0.0, 0.0], [2.902673, 5.027578, 0.0], [0.0, 0.0, 14.220137]], "positions": [[0.0, 0.0, 0.0], [1.451337, 2.513789, 0.0], [2.902673, -0.0, 0.0], [4.35401, 2.513789, 0.0], [1.451337, 0.83793, 2.370023], [2.902673, 3.351718, 2.370023], [4.35401, 0.83793, 2.370023], [5.805347, 3.351718, 2.370023], [2.902673, 1.675859, 4.740046], [4.35401, 4.189648, 4.740046], [5.805347, 1.675859, 4.740046], [7.256683, 4.189648, 4.740046], [4.35401, 2.513789, 7.110069], [2.902673, 0.0, 7.110069], [1.451337, 2.513789, 7.110069], [-0.0, 0.0, 7.110069], [5.805347, 3.351718, 9.480091], [4.35401, 0.83793, 9.480091], [2.902673, 3.351718, 9.480091], [1.451337, 0.83793, 9.480091], [7.256683, 4.189648, 11.850114], [5.805347, 1.675859, 11.850114], [4.35401, 4.189648, 11.850114], [2.902673, 1.675859, 11.850114]]}, "relaxed_by_dft_angstrom": {"symbols": ["Ag", "Ag", "Ag", "Ag", "Ag", "Ag", "Ag", "Ag", "Ag", "Ag", "Ag", "Ag", "Ag", "Ag", "Ag", "Ag", "Ag", "Ag", "Ag", "Ag", "Ag", "Ag", "Ag", "Ag"], "cell": [[5.805347, 0.0, 0.0], [2.902673, 5.027578, 0.0], [0.0, 0.0, 14.220137]], "positions": [[-0.0, -0.0, 0.0], [1.451336, 2.513789, 0.0], [2.902674, -0.0, 0.0], [4.35401, 2.513789, 0.0], [1.451337, 0.837929, 2.370023], [2.902673, 3.351718, 2.370023], [4.35401, 0.837929, 2.370023], [5.805347, 3.351718, 2.370023], [2.902673, 1.675859, 4.740046], [4.35401, 4.189648, 4.740046], [5.805347, 1.675859, 4.740046], [7.256683, 4.189648, 4.740046], [4.35401, 2.513789, 7.110069], [2.902674, -0.0, 7.110069], [1.451336, 2.513789, 7.110069], [-0.0, -0.0, 7.110069], [5.805347, 3.351718, 9.480091], [4.35401, 0.837929, 9.480091], [2.902673, 3.351718, 9.480091], [1.451337, 0.837929, 9.480091], [7.256683, 4.189648, 11.850114], [5.805347, 1.675859, 11.850114], [4.35401, 4.189648, 11.850114], [2.902673, 1.675859, 11.850114]]}}, {"cell": "close-packed stack, pure, with a fault", "dft_version": "0.2.0", "k_mesh": [15, 15, 5], "energy_eV": -182494.53199913597, "stress_GPa": [[0.1084, -0.0008, 0.0215], [-0.0008, 0.1075, -0.0124], [0.0215, -0.0124, -0.2204]], "total_site_moment_bohr_magnetons": 0.0, "start_made_by": "the ideal lattice", "start_angstrom": {"symbols": ["Ag", "Ag", "Ag", "Ag", "Ag", "Ag", "Ag", "Ag", "Ag", "Ag", "Ag", "Ag", "Ag", "Ag", "Ag", "Ag", "Ag", "Ag", "Ag", "Ag", "Ag", "Ag", "Ag", "Ag"], "cell": [[5.805347, -0.0, 0.0], [2.902673, 5.027578, 0.0], [-1.451337, 0.83793, 14.220137]], "positions": [[0.0, 0.0, 0.0], [1.451337, 2.513789, 0.0], [2.902673, -0.0, 0.0], [4.35401, 2.513789, 0.0], [1.451337, 0.83793, 2.370023], [2.902673, 3.351718, 2.370023], [4.35401, 0.83793, 2.370023], [5.805347, 3.351718, 2.370023], [2.902673, 1.675859, 4.740046], [4.35401, 4.189648, 4.740046], [5.805347, 1.675859, 4.740046], [7.256683, 4.189648, 4.740046], [4.35401, 2.513789, 7.110069], [5.805347, 5.027578, 7.110069], [1.451337, 2.513789, 7.110069], [2.902673, 5.027578, 7.110069], [5.805347, 3.351718, 9.480091], [4.35401, 0.83793, 9.480091], [2.902673, 3.351718, 9.480091], [1.451337, 0.83793, 9.480091], [1.451337, 4.189648, 11.850114], [0.0, 1.675859, 11.850114], [4.35401, 4.189648, 11.850114], [2.902673, 1.675859, 11.850114]]}, "relaxed_by_dft_angstrom": {"symbols": ["Ag", "Ag", "Ag", "Ag", "Ag", "Ag", "Ag", "Ag", "Ag", "Ag", "Ag", "Ag", "Ag", "Ag", "Ag", "Ag", "Ag", "Ag", "Ag", "Ag", "Ag", "Ag", "Ag", "Ag"], "cell": [[5.805347, 0.0, 0.0], [2.902673, 5.027578, 0.0], [-1.451337, 0.83793, 14.220137]], "positions": [[-0.00011, 6.3e-05, 0.003446], [1.451227, 2.513852, 0.003446], [2.902564, 6.3e-05, 0.003446], [4.3539, 2.513852, 0.003446], [1.451288, 0.837958, 2.375123], [2.902624, 3.351747, 2.375123], [4.353961, 0.837958, 2.375123], [5.805298, 3.351747, 2.375123], [2.902654, 1.67587, 4.741737], [4.353991, 4.189659, 4.741737], [5.805328, 1.67587, 4.741737], [7.256664, 4.189659, 4.741737], [4.354029, 2.513778, 7.108378], [5.805366, 5.027567, 7.108378], [1.451356, 2.513778, 7.108378], [2.902692, 5.027567, 7.108378], [5.805396, 3.35169, 9.474992], [4.354059, 0.837901, 9.474992], [2.902722, 3.35169, 9.474992], [1.451386, 0.837901, 9.474992], [1.451446, 4.189585, 11.846668], [0.00011, 1.675796, 11.846668], [4.35412, 4.189585, 11.846668], [2.902783, 1.675796, 11.846668]]}}, {"cell": "close-packed stack, one Cl, with no fault", "k_mesh": [15, 15, 5], "energy_eV": -175974.08272545523, "stress_GPa": [[-0.0355, -0.0, 0.0], [-0.0, -0.0355, -0.0], [0.0, -0.0, 0.545]], "total_site_moment_bohr_magnetons": 0.0, "start_made_by": "the ideal lattice", "start_angstrom": {"symbols": ["Cl", "Ag", "Ag", "Ag", "Ag", "Ag", "Ag", "Ag", "Ag", "Ag", "Ag", "Ag", "Ag", "Ag", "Ag", "Ag", "Ag", "Ag", "Ag", "Ag", "Ag", "Ag", "Ag", "Ag"], "cell": [[5.835045, 0.0, 0.0], [2.917523, 5.053297, 0.0], [0.0, 0.0, 14.292883]], "positions": [[0.0, 0.0, 0.0], [1.458761, 2.526649, 0.0], [2.917523, 0.0, 0.0], [4.376284, 2.526649, 0.0], [1.458761, 0.842216, 2.382147], [2.917523, 3.368865, 2.382147], [4.376284, 0.842216, 2.382147], [5.835045, 3.368865, 2.382147], [2.917523, 1.684432, 4.764294], [4.376284, 4.211081, 4.764294], [5.835045, 1.684432, 4.764294], [7.293806, 4.211081, 4.764294], [4.376284, 2.526649, 7.146442], [2.917523, 0.0, 7.146442], [1.458761, 2.526649, 7.146442], [-0.0, 0.0, 7.146442], [5.835045, 3.368865, 9.528589], [4.376284, 0.842216, 9.528589], [2.917523, 3.368865, 9.528589], [1.458761, 0.842216, 9.528589], [7.293806, 4.211081, 11.910736], [5.835045, 1.684432, 11.910736], [4.376284, 4.211081, 11.910736], [2.917523, 1.684432, 11.910736]]}, "relaxed_by_dft_angstrom": {"symbols": ["Cl", "Ag", "Ag", "Ag", "Ag", "Ag", "Ag", "Ag", "Ag", "Ag", "Ag", "Ag", "Ag", "Ag", "Ag", "Ag", "Ag", "Ag", "Ag", "Ag", "Ag", "Ag", "Ag", "Ag"], "cell": [[5.835045, 0.0, 0.0], [2.917523, 5.053297, 0.0], [0.0, 0.0, 14.292883]], "positions": [[-0.0, 0.0, 0.0], [1.458761, 2.526649, 0.0], [2.917522, 0.0, 0.0], [4.376284, 2.526649, 0.0], [1.483426, 0.856456, 2.437396], [2.917523, 3.340384, 2.437396], [4.351619, 0.856456, 2.437396], [5.835045, 3.368865, 2.38414], [2.917523, 1.684432, 4.808208], [4.376624, 4.210885, 4.773935], [5.835045, 1.684824, 4.773935], [7.293467, 4.210885, 4.773935], [4.376284, 2.526649, 7.146442], [2.917522, 0.0, 7.146442], [1.458761, 2.526649, 7.146442], [-0.0, 0.0, 7.146442], [5.835045, 3.368865, 9.484675], [4.375944, 0.842412, 9.518948], [2.917523, 3.368473, 9.518948], [1.459101, 0.842412, 9.518948], [7.269142, 4.196841, 11.855488], [5.835045, 1.712913, 11.855488], [4.400949, 4.196841, 11.855488], [2.917523, 1.684432, 11.908743]]}}, {"cell": "close-packed stack, one Cl in layer 1 from a fault", "k_mesh": [15, 15, 5], "energy_eV": -175974.0923382888, "stress_GPa": [[0.0608, -0.0042, 0.0127], [-0.0042, 0.056, -0.0073], [0.0127, -0.0073, 0.3707]], "total_site_moment_bohr_magnetons": 0.0, "start_made_by": "the ideal lattice", "start_angstrom": {"symbols": ["Cl", "Ag", "Ag", "Ag", "Ag", "Ag", "Ag", "Ag", "Ag", "Ag", "Ag", "Ag", "Ag", "Ag", "Ag", "Ag", "Ag", "Ag", "Ag", "Ag", "Ag", "Ag", "Ag", "Ag"], "cell": [[5.835045, 0.0, 0.0], [2.917523, 5.053297, 0.0], [-1.458761, 0.842216, 14.292883]], "positions": [[0.0, 0.0, 0.0], [1.458761, 2.526649, 0.0], [2.917523, 0.0, 0.0], [4.376284, 2.526649, 0.0], [1.458761, 0.842216, 2.382147], [2.917523, 3.368865, 2.382147], [4.376284, 0.842216, 2.382147], [5.835045, 3.368865, 2.382147], [2.917523, 1.684432, 4.764294], [4.376284, 4.211081, 4.764294], [5.835045, 1.684432, 4.764294], [7.293806, 4.211081, 4.764294], [4.376284, 2.526649, 7.146442], [5.835045, 5.053297, 7.146442], [1.458761, 2.526649, 7.146442], [2.917523, 5.053297, 7.146442], [5.835045, 3.368865, 9.528589], [4.376284, 0.842216, 9.528589], [2.917523, 3.368865, 9.528589], [1.458761, 0.842216, 9.528589], [1.458761, 4.211081, 11.910736], [0.0, 1.684432, 11.910736], [4.376284, 4.211081, 11.910736], [2.917523, 1.684432, 11.910736]]}, "relaxed_by_dft_angstrom": {"symbols": ["Cl", "Ag", "Ag", "Ag", "Ag", "Ag", "Ag", "Ag", "Ag", "Ag", "Ag", "Ag", "Ag", "Ag", "Ag", "Ag", "Ag", "Ag", "Ag", "Ag", "Ag", "Ag", "Ag", "Ag"], "cell": [[5.835045, 0.0, 0.0], [2.917523, 5.053297, 0.0], [-1.458761, 0.842216, 14.292883]], "positions": [[0.002923, -0.001687, -0.015417], [1.463759, 2.523763, 0.003109], [2.918998, 0.006467, 0.006269], [4.371421, 2.522137, 0.006269], [1.479894, 0.856294, 2.435291], [2.915897, 3.343524, 2.435291], [4.350234, 0.857256, 2.445478], [5.834363, 3.369258, 2.378805], [2.912888, 1.687108, 4.811038], [4.374738, 4.211974, 4.770208], [5.836578, 1.684172, 4.774661], [7.294799, 4.209883, 4.774661], [4.379091, 2.526833, 7.141629], [5.836289, 5.050774, 7.141629], [1.455563, 2.528495, 7.151186], [2.916487, 5.053895, 7.151492], [5.826448, 3.373828, 9.505635], [4.374127, 0.843461, 9.522626], [2.926409, 3.369648, 9.504956], [1.462526, 0.834128, 9.504956], [1.460017, 4.182029, 11.85422], [0.025788, 1.697871, 11.85422], [4.375515, 4.211525, 11.907345], [2.895881, 1.696927, 11.863271]]}}, {"cell": "close-packed stack, one Cl in layer 2 from a fault", "k_mesh": [15, 15, 5], "energy_eV": -175974.07185441893, "stress_GPa": [[0.0329, 0.0114, 0.0293], [0.0114, 0.046, -0.0169], [0.0293, -0.0169, 0.3076]], "total_site_moment_bohr_magnetons": 0.0, "start_made_by": "the ideal lattice", "start_angstrom": {"symbols": ["Ag", "Ag", "Ag", "Ag", "Cl", "Ag", "Ag", "Ag", "Ag", "Ag", "Ag", "Ag", "Ag", "Ag", "Ag", "Ag", "Ag", "Ag", "Ag", "Ag", "Ag", "Ag", "Ag", "Ag"], "cell": [[5.835045, 0.0, 0.0], [2.917523, 5.053297, 0.0], [-1.458761, 0.842216, 14.292883]], "positions": [[0.0, 0.0, 0.0], [1.458761, 2.526649, 0.0], [2.917523, 0.0, 0.0], [4.376284, 2.526649, 0.0], [1.458761, 0.842216, 2.382147], [2.917523, 3.368865, 2.382147], [4.376284, 0.842216, 2.382147], [5.835045, 3.368865, 2.382147], [2.917523, 1.684432, 4.764294], [4.376284, 4.211081, 4.764294], [5.835045, 1.684432, 4.764294], [7.293806, 4.211081, 4.764294], [4.376284, 2.526649, 7.146442], [5.835045, 5.053297, 7.146442], [1.458761, 2.526649, 7.146442], [2.917523, 5.053297, 7.146442], [5.835045, 3.368865, 9.528589], [4.376284, 0.842216, 9.528589], [2.917523, 3.368865, 9.528589], [1.458761, 0.842216, 9.528589], [1.458761, 4.211081, 11.910736], [0.0, 1.684432, 11.910736], [4.376284, 4.211081, 11.910736], [2.917523, 1.684432, 11.910736]]}, "relaxed_by_dft_angstrom": {"symbols": ["Ag", "Ag", "Ag", "Ag", "Cl", "Ag", "Ag", "Ag", "Ag", "Ag", "Ag", "Ag", "Ag", "Ag", "Ag", "Ag", "Ag", "Ag", "Ag", "Ag", "Ag", "Ag", "Ag", "Ag"], "cell": [[5.835045, 0.0, 0.0], [2.917523, 5.053297, 0.0], [-1.458761, 0.842216, 14.292883]], "positions": [[-0.023565, -0.01547, -0.043426], [1.460376, 2.554791, -0.043426], [2.946941, -0.016984, -0.055138], [4.37756, 2.525912, -0.007023], [1.459382, 0.841858, 2.363525], [2.919185, 3.367905, 2.389846], [4.376325, 0.843517, 2.389099], [5.83394, 3.368178, 2.389099], [2.939963, 1.698214, 4.814941], [4.375569, 4.184757, 4.814941], [5.809146, 1.699385, 4.822702], [7.293562, 4.211222, 4.768652], [4.373883, 2.528034, 7.191871], [5.832755, 5.054619, 7.151589], [1.459339, 2.524379, 7.154266], [2.919777, 5.053932, 7.154266], [5.83825, 3.370651, 9.524803], [4.376339, 0.838548, 9.524803], [2.912538, 3.371743, 9.519331], [1.457681, 0.84284, 9.534546], [1.464784, 4.207604, 11.890934], [-0.003175, 1.686265, 11.910173], [4.369127, 4.202988, 11.88423], [2.920952, 1.694677, 11.88423]]}}, {"cell": "close-packed stack, one Cl in layer 3 from a fault", "k_mesh": [15, 15, 5], "energy_eV": -175974.0571546661, "stress_GPa": [[0.0183, 0.0114, 0.0306], [0.0114, 0.0314, -0.0177], [0.0306, -0.0177, 0.2287]], "total_site_moment_bohr_magnetons": 0.0, "start_made_by": "the ideal lattice", "start_angstrom": {"symbols": ["Ag", "Ag", "Ag", "Ag", "Ag", "Ag", "Ag", "Ag", "Cl", "Ag", "Ag", "Ag", "Ag", "Ag", "Ag", "Ag", "Ag", "Ag", "Ag", "Ag", "Ag", "Ag", "Ag", "Ag"], "cell": [[5.835045, 0.0, 0.0], [2.917523, 5.053297, 0.0], [-1.458761, 0.842216, 14.292883]], "positions": [[0.0, 0.0, 0.0], [1.458761, 2.526649, 0.0], [2.917523, 0.0, 0.0], [4.376284, 2.526649, 0.0], [1.458761, 0.842216, 2.382147], [2.917523, 3.368865, 2.382147], [4.376284, 0.842216, 2.382147], [5.835045, 3.368865, 2.382147], [2.917523, 1.684432, 4.764294], [4.376284, 4.211081, 4.764294], [5.835045, 1.684432, 4.764294], [7.293806, 4.211081, 4.764294], [4.376284, 2.526649, 7.146442], [5.835045, 5.053297, 7.146442], [1.458761, 2.526649, 7.146442], [2.917523, 5.053297, 7.146442], [5.835045, 3.368865, 9.528589], [4.376284, 0.842216, 9.528589], [2.917523, 3.368865, 9.528589], [1.458761, 0.842216, 9.528589], [1.458761, 4.211081, 11.910736], [0.0, 1.684432, 11.910736], [4.376284, 4.211081, 11.910736], [2.917523, 1.684432, 11.910736]]}, "relaxed_by_dft_angstrom": {"symbols": ["Ag", "Ag", "Ag", "Ag", "Ag", "Ag", "Ag", "Ag", "Cl", "Ag", "Ag", "Ag", "Ag", "Ag", "Ag", "Ag", "Ag", "Ag", "Ag", "Ag", "Ag", "Ag", "Ag", "Ag"], "cell": [[5.835045, 0.0, 0.0], [2.917523, 5.053297, 0.0], [-1.458761, 0.842216, 14.292883]], "positions": [[0.005785, -0.00334, -0.046208], [1.463884, 2.523691, -0.00424], [2.917698, 0.001191, -0.003115], [4.375341, 2.525902, -0.003115], [1.435795, 0.827505, 2.336505], [2.91878, 3.39611, 2.336505], [4.404794, 0.825756, 2.328885], [5.836621, 3.367955, 2.385036], [2.917483, 1.684455, 4.764031], [4.376479, 4.210968, 4.764955], [5.835613, 1.684398, 4.766547], [7.29412, 4.210606, 4.766547], [4.398773, 2.542077, 7.193571], [5.832928, 5.026107, 7.193571], [1.430792, 2.542797, 7.206033], [2.916921, 5.053644, 7.14689], [5.827845, 3.373022, 9.571468], [4.372905, 0.844167, 9.524962], [2.91891, 3.368628, 9.534542], [1.45966, 0.841133, 9.534542], [1.461752, 4.212633, 11.898847], [0.000151, 1.681067, 11.898847], [4.37205, 4.213526, 11.923415], [2.915553, 1.685569, 11.909811]]}}], "run_times": ["r²SCAN equation of state in the DFT code (1 atoms): 14 s on 16 vCPUs (Intel Xeon).", "vibrations with the learned potential PET-OMat (108 atoms): 63 s on 16 vCPUs (Intel Xeon).", "search for sites, and vibrations, with the learned potential PET-OMat (108 atoms): 162 s on 16 vCPUs (AMD EPYC).", "r²SCAN relaxation, 4 runs (24 to 108 atoms): 33 to 767 s each on 16 vCPUs (AMD EPYC, Intel Xeon).", "r²SCAN relaxation, 4 runs (24 atoms): 87 to 316 s each on 60 vCPUs (AMD EPYC).", "search for states of lower symmetry with the learned potential PET-OMat (24 atoms): 19 s on 16 vCPUs (AMD EPYC)."]}